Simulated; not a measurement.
{"formula": "TlV5S8", "space_group": "Cm", "property": "Bader charges", "method": {"name": "r²SCAN, with Bader's analysis of the density", "program": "our DFT code", "known_error": "In our tests on over 100 crystals, our DFT code's and VASP's mean charges of an element differed by 0.01 e in the median, and by about 0.3 e at most, in perchlorates, where our DFT code's match a calculation with all the electrons."}, "notes": ["Sites are numbered by element in the order of the structure's list, and are given only where an element's atoms differ by 0.05 e or more.", "A Bader charge is not an oxidation state: in a salt it's usually smaller, and in an alloy it also counts how the atoms share the space.", "Our own script averages the atoms' charges, and gives any maximum of the density on a bond between two like atoms of a non-metal or metalloid to those atoms.", "The values leave out spin–orbit coupling.", "The remaining notes are on the crystal's structure and ground state.", "r²SCAN can choose the wrong magnetic order, or give one to a crystal that really has none."], "caution": "The crystal's structure or ground state is in some doubt; see the notes after the results.", "structure": {"cell": {"a": 17.69, "b": 3.495, "c": 8.598, "beta": 105.21}, "sites": [["Tl", "2a", 0, 0, 0], ["V", "2a", 0.1534, 0, 0.4715], ["V", "2a", 0.2067, 0, 0.8414], ["V", "2a", 0.4902, 0, 0.4981], ["V", "2a", 0.7841, 0, 0.1401], ["V", "2a", 0.8462, 0, 0.5097], ["S", "2a", 0.0718, 0, 0.6522], ["S", "2a", 0.2595, 0, 0.3322], ["S", "2a", 0.3328, 0, 0.0032], ["S", "2a", 0.4116, 0, 0.6785], ["S", "2a", 0.58, 0, 0.3169], ["S", "2a", 0.6586, 0, 0.9797], ["S", "2a", 0.7372, 0, 0.6525], ["S", "2a", 0.9214, 0, 0.3272]], "relaxed_in": "r²SCAN", "starting_structure": "a calculated one from the Materials Project"}, "values": {"mean_charges_e": {"Tl": 0.71, "V": 1.51, "S": -1.03}, "charges_of_unlike_sites_e": {"S1": -1.04, "S2": -1.12, "S3": -0.96, "S4": -0.99, "S5": -1.01, "S6": -0.97, "S7": -1.12, "S8": -1.03}, "mean_basin_volumes_Å3": {"Tl": 26.9, "V": 9.5, "S": 22.7}}, "ground_state": {"method": "r²SCAN", "program": "our DFT code", "energy_above_hull_meV_per_atom": 0, "magnetic_order": "ferrimagnetic"}, "notes_on_the_results": {"notes": ["The remaining notes are on the crystal's structure and ground state.", "The crystal's relaxation began in space group C2/m with 14 atoms in the primitive cell, and didn't keep that symmetry.", "Against the structure on which the magnetic orders were first compared, the lowest one's relaxation shifts atoms by up to 0.13 Å.", "Calculated moments can open a gap as narrow as this crystal's in one that is really a metal, as r²SCAN's do in TaSe₂, though a real gap may also be wider."]}, "run_times": {"this_property": ["Our DFT code, r²SCAN single point with Bader charges (14 atoms, 192 k-points, spin-polarised): 58 s on 16 vCPUs (AMD EPYC)."]}}